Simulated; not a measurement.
{"material": "amorphous Si₀.₆Ti₀.₄O₂ on Ge", "family": "amorphous insulators on silicon, germanium and other cubic channels", "design": {"channel": "Ge", "host": "Si", "guest": "Ti", "share": 0.4, "nitrogen": 0}, "what": "one periodic stack of amorphous Si₀.₆Ti₀.₄O₂ and Ge(001), with two interfaces", "formula": "Ti18Ge88O106Si27", "method": "A stack is periodic, with two abrupt interfaces on Ge(001), and has no native oxide, interlayer, hydrogen or fixed charge. The insulator has just enough extra anions to take the electrons of the faces' cut bonds. The insulator was melted and quenched between the faces by the learned potential PET-MAD, with every mass set to 25 u, under restraints that keep the channel whole, its back bonds free of anions, the anions apart and the film unpolarised. Then r²SCAN relaxed it for up to about eight steps at one k-point, with the channel's inner planes held, and lined up the two sides by the potentials at their atoms. The insulator's edges are medians over 6 cells of the glass alone, which PET-MAD quenched and r²SCAN relaxed. They are from PBE0 with 1/ε∞ of exact exchange, in one snapshot of PET-MAD's zero-point and 300 K vibrations. The channel's edges are HSE06's at r²SCAN's lattice, with the valence edge raised as spin–orbit coupling raises r²SCAN's. The code is our DFT code, but for the channel's lattice and spin–orbit shift and the glass's ε∞, which are VASP's.", "check_against_measurements": {"summary": "This method failed its check, against internal photoemission from one group on 12 channels and photoemission from seven groups on silicon. Between channels, a change in the insulator's conduction edge over the channel's valence edge was 0.68 eV off (root mean square), where 0.5 was allowed and predicting no change gives 0.70. A change of insulator was 0.69 eV off for electrons, against 0.64, and 0.87 for holes, against 0.92. Without silica, both were about twice as far off as predicting no change. Against internal photoemission, the conduction edges of insulators other than silica lay 0.5 eV too low on silicon, on average, and 0.5 eV too high on germanium. Barriers for holes were 0.7 eV too high on average, and Al₂O₃'s and HfO₂'s on silicon 0.9 to 2.3 eV too high. Nine of the alloy channels weren't compared, SiGe among them. The channel's gap, which the barrier for electrons subtracts, is unchecked, as are the density, the permittivity and the bonds.", "properties": {}}, "caveats": ["The potential feels no long-range field, and it sets where the ions near the interface end up, and so the interface's dipole. Melting eight pairs again in r²SCAN moved their mean barriers by up to 0.7 eV, and the standard errors leave that out.", "A stack has a gap if r²SCAN gives it over 0.3 eV at its one k-point. The others are averaged in, and the mean is unsound if they are the majority.", "By our own rule, a cell is partly crystallised if its cations' strongest Bragg peak is over half a perfect crystal's. Glassy ones have 0.15 to 0.4 of it, and some lie between.", "The hybrid's gaps of these glasses can miss those of real films by about 2 eV either way. Silica's is 9.9 eV against a measured 8.9 (Afanas'ev and Stesmans, 2000)."], "this_stack": {"electron_barrier_ev": 2.414, "hole_barrier_ev": 4.034, "r2scan_gap_at_one_k_point_ev": 0.156}, "mean_of_all_stacks": {"electron_barrier_ev": 2.337, "hole_barrier_ev": 4.111, "percent_with_a_gap": 80.0}, "partly_crystallised": false, "strongest_bragg_peak_of_the_cations": 0.225, "mean_atom_of_the_channel_faces": {"bonds_to_insulator_anions": 2.0, "bonds_to_insulator_cations": 0.062, "bonds_along_the_face": 0.0, "share_with_under_four_bonds": 0.062}, "largest_force_left_ev_angstrom": 0.064, "quench_ps": 13.8, "structure_from_learned_potential": {"lattice_angstrom": [[11.361, 0.0, 0.0], [0.0, 11.361, 0.0], [0.0, 0.0, 33.857]], "sites_fractional": [["Ge", 0.0315, 0.0372, 0.4222], ["Ge", 0.2505, 0.2376, 0.4227], ["Ge", 0.0378, 0.5266, 0.4196], ["Ge", 0.2485, 0.7376, 0.4282], ["Ge", 0.5174, 0.0161, 0.4107], ["Ge", 0.7349, 0.2171, 0.412], ["Ge", 0.5363, 0.5339, 0.4186], ["Ge", 0.7478, 0.7323, 0.4128], ["Ge", 0.141, 0.3797, 0.3801], ["Ge", 0.3762, 0.1316, 0.375], ["Ge", 0.1335, 0.8783, 0.3841], ["Ge", 0.3828, 0.6343, 0.38], ["Ge", 0.6315, 0.3789, 0.3781], ["Ge", 0.8899, 0.1243, 0.3748], ["Ge", 0.6319, 0.8722, 0.3745], ["Ge", 0.889, 0.6203, 0.3758], ["Ge", 0.0088, 0.2598, 0.3363], ["Ge", 0.2504, 0.9996, 0.337], ["Ge", 0.007, 0.7576, 0.3375], ["Ge", 0.2589, 0.5051, 0.3372], ["Ge", 0.5026, 0.2576, 0.3356], ["Ge", 0.757, 0.001, 0.3349], ["Ge", 0.5008, 0.753, 0.335], ["Ge", 0.7562, 0.4998, 0.3356], ["Ge", 0.125, 0.125, 0.2936], ["Ge", 0.375, 0.375, 0.2936], ["Ge", 0.125, 0.625, 0.2936], ["Ge", 0.375, 0.875, 0.2936], ["Ge", 0.625, 0.125, 0.2936], ["Ge", 0.875, 0.375, 0.2936], ["Ge", 0.625, 0.625, 0.2936], ["Ge", 0.875, 0.875, 0.2936], ["Ge", 0.0, 0.0, 0.2517], ["Ge", 0.25, 0.25, 0.2517], ["Ge", 0.0, 0.5, 0.2517], ["Ge", 0.25, 0.75, 0.2517], ["Ge", 0.5, 0.0, 0.2517], ["Ge", 0.75, 0.25, 0.2517], ["Ge", 0.5, 0.5, 0.2517], ["Ge", 0.75, 0.75, 0.2517], ["Ge", 0.125, 0.375, 0.2097], ["Ge", 0.375, 0.125, 0.2097], ["Ge", 0.125, 0.875, 0.2097], ["Ge", 0.375, 0.625, 0.2097], ["Ge", 0.625, 0.375, 0.2097], ["Ge", 0.875, 0.125, 0.2097], ["Ge", 0.625, 0.875, 0.2097], ["Ge", 0.875, 0.625, 0.2097], ["Ge", 0.0, 0.25, 0.1678], ["Ge", 0.25, 0.0, 0.1678], ["Ge", 0.0, 0.75, 0.1678], ["Ge", 0.25, 0.5, 0.1678], ["Ge", 0.5, 0.25, 0.1678], ["Ge", 0.75, 0.0, 0.1678], ["Ge", 0.5, 0.75, 0.1678], ["Ge", 0.75, 0.5, 0.1678], ["Ge", 0.125, 0.125, 0.1258], ["Ge", 0.375, 0.375, 0.1258], ["Ge", 0.125, 0.625, 0.1258], ["Ge", 0.375, 0.875, 0.1258], ["Ge", 0.625, 0.125, 0.1258], ["Ge", 0.875, 0.375, 0.1258], ["Ge", 0.625, 0.625, 0.1258], ["Ge", 0.875, 0.875, 0.1258], ["Ge", 0.995, 0.0022, 0.0812], ["Ge", 0.2435, 0.2603, 0.0834], ["Ge", 0.004, 0.496, 0.0831], ["Ge", 0.2479, 0.7585, 0.083], ["Ge", 0.496, 0.0015, 0.0845], ["Ge", 0.7488, 0.2497, 0.0817], ["Ge", 0.4941, 0.5038, 0.0843], ["Ge", 0.7504, 0.7559, 0.0833], ["Ge", 0.119, 0.3743, 0.0358], ["Ge", 0.3676, 0.1301, 0.0456], ["Ge", 0.1095, 0.8649, 0.0392], ["Ge", 0.3799, 0.637, 0.0423], ["Ge", 0.6098, 0.3728, 0.0436], ["Ge", 0.8773, 0.1359, 0.0355], ["Ge", 0.6248, 0.8841, 0.0424], ["Ge", 0.8774, 0.6235, 0.0446], ["Ge", 0.0069, 0.2452, 0.9827], ["Ge", 0.2261, 0.0224, 0.0057], ["Ge", 0.9939, 0.6942, 0.9884], ["Ge", 0.237, 0.5357, 0.0011], ["Ge", 0.4944, 0.2372, 0.9999], ["Ge", 0.7106, 0.033, 0.9971], ["Ge", 0.5326, 0.7356, 0.9997], ["Ge", 0.7288, 0.5135, 0.0081], ["O", 0.4544, 0.0409, 0.6148], ["O", 0.6026, 0.1393, 0.9815], ["O", 0.5073, 0.1275, 0.6868], ["Si", 0.3191, 0.7487, 0.8263], ["Ti", 0.5453, 0.3158, 0.7192], ["O", 0.1017, 0.9166, 0.9286], ["Ti", 0.5964, 0.8905, 0.9198], ["O", 0.02, 0.9092, 0.8443], ["O", 0.6567, 0.9912, 0.6483], ["O", 0.9411, 0.9222, 0.6809], ["Si", 0.4603, 0.9664, 0.8459], ["Ti", 0.9353, 0.452, 0.7511], ["Si", 0.5238, 0.6937, 0.6713], ["O", 0.0623, 0.4871, 0.6328], ["O", 0.4495, 0.3633, 0.6769], ["O", 0.8082, 0.4648, 0.7999], ["Si", 0.0619, 0.2204, 0.861], ["O", 0.2521, 0.4976, 0.6759], ["O", 0.3731, 0.4174, 0.8893], ["O", 0.9946, 0.5719, 0.8607], ["O", 0.9387, 0.8374, 0.973], ["O", 0.0167, 0.1815, 0.5871], ["O", 0.9948, 0.344, 0.8507], ["O", 0.4712, 0.9765, 0.7451], ["Ti", 0.7014, 0.4392, 0.9205], ["O", 0.3512, 0.4175, 0.6091], ["O", 0.7929, 0.2391, 0.4594], ["O", 0.9621, 0.1287, 0.8458], ["O", 0.6268, 0.2063, 0.6286], ["O", 0.6334, 0.9115, 0.5651], ["O", 0.098, 0.1957, 0.9064], ["O", 0.1171, 0.1212, 0.9815], ["O", 0.9714, 0.4367, 0.456], ["O", 0.0551, 0.0967, 0.7273], ["O", 0.7783, 0.2126, 0.8006], ["O", 0.8392, 0.5852, 0.6542], ["Si", 0.4308, 0.3678, 0.4866], ["O", 0.3922, 0.4485, 0.812], ["Si", 0.8772, 0.7037, 0.5327], ["O", 0.7983, 0.9638, 0.8352], ["O", 0.7404, 0.9354, 0.4962], ["O", 0.6825, 0.4291, 0.6725], ["O", 0.0088, 0.9551, 0.6042], ["O", 0.9247, 0.6478, 0.5731], ["O", 0.5919, 0.5782, 0.8096], ["O", 0.751, 0.3292, 0.8856], ["O", 0.0193, 0.8779, 0.7674], ["Si", 0.9176, 0.9999, 0.8581], ["Ti", 0.3671, 0.0663, 0.5701], ["O", 0.1928, 0.9952, 0.8014], ["Si", 0.0927, 0.0705, 0.6031], ["O", 0.4588, 0.2193, 0.7508], ["O", 0.2436, 0.0372, 0.878], ["O", 0.4675, 0.7675, 0.7071], ["O", 0.8233, 0.8292, 0.6207], ["Ti", 0.729, 0.6179, 0.7858], ["Si", 0.1194, 0.4459, 0.6751], ["O", 0.3151, 0.7906, 0.473], ["Si", 0.871, 0.8964, 0.4809], ["O", 0.4601, 0.4842, 0.4604], ["O", 0.2107, 0.0548, 0.5766], ["O", 0.5661, 0.3935, 0.5838], ["Ti", 0.9094, 0.2856, 0.5682], ["Si", 0.4159, 0.8844, 0.4892], ["O", 0.9038, 0.0002, 0.9064], ["O", 0.1344, 0.3058, 0.6805], ["Si", 0.3242, 0.4899, 0.8516], ["Si", 0.745, 0.5514, 0.6876], ["O", 0.9571, 0.601, 0.948], ["O", 0.2948, 0.1004, 0.7145], ["O", 0.5994, 0.3547, 0.8233], ["Ti", 0.7098, 0.2878, 0.5013], ["O", 0.6467, 0.6504, 0.6904], ["Si", 0.9529, 0.8677, 0.6371], ["Ti", 0.1611, 0.1552, 0.6936], ["O", 0.821, 0.3624, 0.6051], ["O", 0.1894, 0.4563, 0.8477], ["O", 0.7519, 0.5708, 0.8973], ["O", 0.4388, 0.9736, 0.4527], ["O", 0.3947, 0.0799, 0.8255], ["Si", 0.4306, 0.0987, 0.7268], ["O", 0.5477, 0.4567, 0.9348], ["O", 0.8486, 0.8073, 0.4439], ["Ti", 0.7554, 0.3395, 0.8311], ["Si", 0.2532, 0.0841, 0.8329], ["O", 0.8013, 0.7057, 0.821], ["O", 0.4047, 0.2206, 0.5664], ["O", 0.1409, 0.0842, 0.6475], ["Ti", 0.9649, 0.6111, 0.6237], ["O", 0.69, 0.248, 0.7268], ["O", 0.3256, 0.2923, 0.4649], ["O", 0.7661, 0.4359, 0.5002], ["Si", 0.3749, 0.4644, 0.6545], ["O", 0.5383, 0.8156, 0.5001], ["O", 0.5434, 0.4423, 0.7515], ["Ti", 0.901, 0.6286, 0.8988], ["O", 0.0307, 0.7474, 0.6398], ["Si", 0.5565, 0.0908, 0.6441], ["O", 0.041, 0.484, 0.7892], ["Si", 0.4281, 0.3618, 0.5732], ["O", 0.9686, 0.3934, 0.5333], ["Ti", 0.672, 0.3547, 0.6229], ["O", 0.7793, 0.4284, 0.9676], ["O", 0.3938, 0.7454, 0.7853], ["O", 0.7887, 0.217, 0.5421], ["O", 0.8279, 0.0675, 0.7435], ["O", 0.3928, 0.4154, 0.5301], ["Ti", 0.1802, 0.0554, 0.9256], ["O", 0.6583, 0.808, 0.8789], ["O", 0.5507, 0.2895, 0.4914], ["Si", 0.9631, 0.8857, 0.9281], ["O", 0.1401, 0.1379, 0.4401], ["Si", 0.9066, 0.4675, 0.4977], ["O", 0.4489, 0.5856, 0.6537], ["O", 0.1798, 0.2068, 0.8326], ["O", 0.1486, 0.6618, 0.9889], ["O", 0.0311, 0.491, 0.7095], ["Si", 0.4115, 0.4166, 0.9354], ["O", 0.3018, 0.0156, 0.9598], ["O", 0.3356, 0.6321, 0.8533], ["O", 0.657, 0.7688, 0.7696], ["O", 0.955, 0.0026, 0.4664], ["O", 0.3684, 0.8577, 0.852], ["O", 0.5581, 0.916, 0.8147], ["O", 0.9355, 0.8267, 0.5171], ["O", 0.645, 0.6321, 0.9874], ["O", 0.1409, 0.6282, 0.4416], ["Si", 0.6589, 0.8476, 0.5235], ["O", 0.6271, 0.1137, 0.4271], ["O", 0.8033, 0.5537, 0.7323], ["O", 0.9137, 0.6085, 0.4995], ["O", 0.1808, 0.7677, 0.8147], ["Si", 0.5276, 0.4537, 0.7992], ["O", 0.5588, 0.7687, 0.6322], ["O", 0.4119, 0.2889, 0.9585], ["Si", 0.7991, 0.2042, 0.7533], ["Ti", 0.9549, 0.9792, 0.7308], ["O", 0.9065, 0.2986, 0.7437], ["O", 0.6458, 0.6343, 0.4363], ["Ti", 0.7025, 0.8397, 0.8284], ["O", 0.3179, 0.5027, 0.9575], ["O", 0.5053, 0.8015, 0.9534], ["Si", 0.0544, 0.4681, 0.8363], ["O", 0.735, 0.7283, 0.5326], ["O", 0.7088, 0.9517, 0.9523], ["O", 0.9156, 0.7837, 0.899], ["Ti", 0.5042, 0.8235, 0.757], ["Si", 0.1024, 0.8848, 0.8064], ["O", 0.3834, 0.965, 0.5274], ["Ti", 0.6702, 0.8689, 0.6156], ["O", 0.5163, 0.9958, 0.8889]]}, "structure_after_r2scan": {"lattice_angstrom": [[11.361, 0.0, 0.0], [0.0, 11.361, 0.0], [0.0, 0.0, 33.857]], "sites_fractional": [["Ge", 0.0239, 0.0277, 0.4221], ["Ge", 0.2415, 0.2288, 0.421], ["Ge", 0.0302, 0.5174, 0.4189], ["Ge", 0.2393, 0.7275, 0.4258], ["Ge", 0.5109, 0.0113, 0.4104], ["Ge", 0.7295, 0.2088, 0.4109], ["Ge", 0.5291, 0.5258, 0.4185], ["Ge", 0.7397, 0.7232, 0.4125], ["Ge", 0.1359, 0.3743, 0.3794], ["Ge", 0.3716, 0.126, 0.3743], ["Ge", 0.1289, 0.8726, 0.3838], ["Ge", 0.3789, 0.628, 0.3795], ["Ge", 0.6278, 0.3731, 0.3787], ["Ge", 0.8855, 0.1183, 0.3745], ["Ge", 0.6262, 0.867, 0.3753], ["Ge", 0.8838, 0.6155, 0.3757], ["Ge", 0.0048, 0.2552, 0.3356], ["Ge", 0.2458, 0.9951, 0.3361], ["Ge", 0.0029, 0.7535, 0.337], ["Ge", 0.2552, 0.5007, 0.3363], ["Ge", 0.4992, 0.254, 0.3352], ["Ge", 0.7518, 0.9958, 0.3347], ["Ge", 0.4971, 0.7491, 0.3345], ["Ge", 0.7517, 0.4956, 0.3352], ["Ge", 0.125, 0.125, 0.2936], ["Ge", 0.375, 0.375, 0.2936], ["Ge", 0.125, 0.625, 0.2936], ["Ge", 0.375, 0.875, 0.2936], ["Ge", 0.625, 0.125, 0.2936], ["Ge", 0.875, 0.375, 0.2936], ["Ge", 0.625, 0.625, 0.2936], ["Ge", 0.875, 0.875, 0.2936], ["Ge", 0.0, 0.0, 0.2517], ["Ge", 0.25, 0.25, 0.2517], ["Ge", 0.0, 0.5, 0.2517], ["Ge", 0.25, 0.75, 0.2517], ["Ge", 0.5, 0.0, 0.2517], ["Ge", 0.75, 0.25, 0.2517], ["Ge", 0.5, 0.5, 0.2517], ["Ge", 0.75, 0.75, 0.2517], ["Ge", 0.125, 0.375, 0.2097], ["Ge", 0.375, 0.125, 0.2097], ["Ge", 0.125, 0.875, 0.2097], ["Ge", 0.375, 0.625, 0.2097], ["Ge", 0.625, 0.375, 0.2097], ["Ge", 0.875, 0.125, 0.2097], ["Ge", 0.625, 0.875, 0.2097], ["Ge", 0.875, 0.625, 0.2097], ["Ge", 0.0, 0.25, 0.1678], ["Ge", 0.25, 0.0, 0.1678], ["Ge", 0.0, 0.75, 0.1678], ["Ge", 0.25, 0.5, 0.1678], ["Ge", 0.5, 0.25, 0.1678], ["Ge", 0.75, 0.0, 0.1678], ["Ge", 0.5, 0.75, 0.1678], ["Ge", 0.75, 0.5, 0.1678], ["Ge", 0.125, 0.125, 0.1258], ["Ge", 0.375, 0.375, 0.1258], ["Ge", 0.125, 0.625, 0.1258], ["Ge", 0.375, 0.875, 0.1258], ["Ge", 0.625, 0.125, 0.1258], ["Ge", 0.875, 0.375, 0.1258], ["Ge", 0.625, 0.625, 0.1258], ["Ge", 0.875, 0.875, 0.1258], ["Ge", 0.9869, 0.0043, 0.0803], ["Ge", 0.243, 0.2598, 0.0834], ["Ge", 0.0044, 0.4937, 0.0845], ["Ge", 0.2518, 0.7521, 0.0836], ["Ge", 0.4978, 0.9991, 0.0845], ["Ge", 0.7508, 0.2456, 0.0821], ["Ge", 0.4939, 0.5034, 0.0859], ["Ge", 0.7499, 0.7552, 0.0833], ["Ge", 0.1145, 0.3715, 0.0368], ["Ge", 0.3735, 0.1332, 0.046], ["Ge", 0.1357, 0.8902, 0.0435], ["Ge", 0.3806, 0.6314, 0.0425], ["Ge", 0.6105, 0.371, 0.0466], ["Ge", 0.8761, 0.1374, 0.0325], ["Ge", 0.6241, 0.8817, 0.0413], ["Ge", 0.8707, 0.6123, 0.0463], ["Ge", 0.0066, 0.2532, 0.9836], ["Ge", 0.2344, 0.0397, 0.0017], ["Ge", 0.9858, 0.6557, 0.9891], ["Ge", 0.2343, 0.5329, 0.0031], ["Ge", 0.5005, 0.2442, 0.0014], ["Ge", 0.7045, 0.0294, 0.9951], ["Ge", 0.5294, 0.7308, 0.0014], ["Ge", 0.7216, 0.5069, 0.0089], ["O", 0.4316, 0.0176, 0.6132], ["O", 0.6049, 0.1453, 0.9822], ["O", 0.4868, 0.0953, 0.6859], ["Si", 0.2839, 0.7102, 0.8231], ["Ti", 0.5229, 0.2891, 0.7188], ["O", 0.0554, 0.9463, 0.9423], ["Ti", 0.5778, 0.8721, 0.9191], ["O", 0.9818, 0.8628, 0.8355], ["O", 0.6341, 0.9614, 0.6465], ["O", 0.9121, 0.9037, 0.6754], ["Si", 0.4225, 0.9267, 0.8457], ["Ti", 0.9137, 0.4226, 0.748], ["Si", 0.4997, 0.6668, 0.6707], ["O", 0.0379, 0.4617, 0.6296], ["O", 0.4293, 0.3363, 0.6756], ["O", 0.7877, 0.4378, 0.7968], ["Si", 0.0295, 0.1815, 0.858], ["O", 0.2269, 0.4611, 0.6745], ["O", 0.3484, 0.3979, 0.8916], ["O", 0.9811, 0.5246, 0.8591], ["O", 0.9188, 0.7881, 0.9706], ["O", 0.9931, 0.1547, 0.5852], ["O", 0.9622, 0.3017, 0.8438], ["O", 0.438, 0.9514, 0.746], ["Ti", 0.6925, 0.4651, 0.9186], ["O", 0.3314, 0.3947, 0.6075], ["O", 0.79, 0.2265, 0.4585], ["O", 0.9287, 0.082, 0.8543], ["O", 0.6071, 0.1782, 0.6279], ["O", 0.6124, 0.8881, 0.5631], ["O", 0.0819, 0.186, 0.9025], ["O", 0.1308, 0.1434, 0.9808], ["O", 0.9645, 0.4221, 0.4546], ["O", 0.0326, 0.0649, 0.7257], ["O", 0.7694, 0.1867, 0.801], ["O", 0.8123, 0.5622, 0.6522], ["Si", 0.4201, 0.3584, 0.4849], ["O", 0.3752, 0.4121, 0.8133], ["Si", 0.8631, 0.686, 0.5304], ["O", 0.7636, 0.9318, 0.8305], ["O", 0.7341, 0.9249, 0.4971], ["O", 0.6632, 0.3983, 0.6722], ["O", 0.9889, 0.9254, 0.5996], ["O", 0.9017, 0.6252, 0.5714], ["O", 0.5727, 0.5453, 0.8111], ["O", 0.7376, 0.3552, 0.8836], ["O", 0.9908, 0.8362, 0.759], ["Si", 0.8849, 0.9477, 0.8549], ["Ti", 0.3469, 0.0478, 0.5679], ["O", 0.1618, 0.9484, 0.7965], ["Si", 0.0703, 0.0427, 0.5997], ["O", 0.4318, 0.1933, 0.7489], ["O", 0.185, 0.9918, 0.8753], ["O", 0.4435, 0.7456, 0.7054], ["O", 0.8006, 0.8018, 0.6166], ["Ti", 0.7021, 0.5899, 0.783], ["Si", 0.0926, 0.4156, 0.6715], ["O", 0.3055, 0.7829, 0.4702], ["Si", 0.864, 0.8839, 0.4812], ["O", 0.4497, 0.4772, 0.46], ["O", 0.1899, 0.0332, 0.5737], ["O", 0.5485, 0.3712, 0.5841], ["Ti", 0.8907, 0.2653, 0.5666], ["Si", 0.4056, 0.8757, 0.4862], ["O", 0.866, 0.9079, 0.9006], ["O", 0.0987, 0.2743, 0.6758], ["Si", 0.298, 0.4518, 0.8509], ["Si", 0.7213, 0.5237, 0.686], ["O", 0.9784, 0.5446, 0.9524], ["O", 0.2705, 0.0785, 0.7106], ["O", 0.5845, 0.3195, 0.8213], ["Ti", 0.6983, 0.2735, 0.4983], ["O", 0.6187, 0.6178, 0.691], ["Si", 0.9295, 0.8418, 0.6329], ["Ti", 0.1334, 0.1258, 0.6902], ["O", 0.8038, 0.3379, 0.605], ["O", 0.1686, 0.3986, 0.8452], ["O", 0.7782, 0.5959, 0.906], ["O", 0.4267, 0.9723, 0.4518], ["O", 0.353, 0.0403, 0.8271], ["Si", 0.4048, 0.0721, 0.725], ["O", 0.5328, 0.4815, 0.9271], ["O", 0.8399, 0.7949, 0.4446], ["Ti", 0.7415, 0.3192, 0.8298], ["Si", 0.2107, 0.0363, 0.8302], ["O", 0.7746, 0.6784, 0.8174], ["O", 0.3866, 0.2018, 0.5648], ["O", 0.116, 0.0511, 0.6447], ["Ti", 0.9399, 0.5865, 0.6216], ["O", 0.6654, 0.2192, 0.7288], ["O", 0.3146, 0.2844, 0.4635], ["O", 0.7544, 0.4219, 0.4978], ["Si", 0.3523, 0.4363, 0.6534], ["O", 0.5294, 0.8074, 0.4952], ["O", 0.5224, 0.4155, 0.7515], ["Ti", 0.9367, 0.5981, 0.9032], ["O", 0.0061, 0.7214, 0.6387], ["Si", 0.5352, 0.0628, 0.6427], ["O", 0.0233, 0.4482, 0.786], ["Si", 0.4112, 0.3425, 0.5717], ["O", 0.9524, 0.3741, 0.5322], ["Ti", 0.6539, 0.3265, 0.6222], ["O", 0.7554, 0.4235, 0.966], ["O", 0.3665, 0.7084, 0.7838], ["O", 0.7689, 0.2011, 0.5407], ["O", 0.8052, 0.0386, 0.7428], ["O", 0.381, 0.4005, 0.529], ["Ti", 0.1586, 0.0523, 0.9237], ["O", 0.635, 0.782, 0.8784], ["O", 0.5395, 0.2793, 0.4889], ["Si", 0.9632, 0.8468, 0.929], ["O", 0.1316, 0.1299, 0.4393], ["Si", 0.8961, 0.4502, 0.4958], ["O", 0.42, 0.5607, 0.6546], ["O", 0.137, 0.1579, 0.8266], ["O", 0.1412, 0.6637, 0.9963], ["O", 0.0067, 0.4635, 0.7062], ["Si", 0.4042, 0.4242, 0.9348], ["O", 0.2912, 0.0125, 0.9543], ["O", 0.2938, 0.594, 0.8504], ["O", 0.6227, 0.7372, 0.7682], ["O", 0.95, 0.9884, 0.4666], ["O", 0.3289, 0.8186, 0.8503], ["O", 0.5206, 0.8787, 0.8144], ["O", 0.9248, 0.8098, 0.5173], ["O", 0.6408, 0.6275, 0.9891], ["O", 0.1323, 0.6199, 0.4407], ["Si", 0.6474, 0.8332, 0.5207], ["O", 0.6207, 0.1081, 0.4273], ["O", 0.7814, 0.5253, 0.7303], ["O", 0.9047, 0.5915, 0.4978], ["O", 0.1476, 0.7237, 0.8085], ["Si", 0.5094, 0.4207, 0.7995], ["O", 0.5394, 0.7376, 0.6313], ["O", 0.4213, 0.3034, 0.9609], ["Si", 0.7788, 0.1757, 0.7534], ["Ti", 0.9284, 0.9501, 0.7262], ["O", 0.8843, 0.2695, 0.7407], ["O", 0.639, 0.6252, 0.4365], ["Ti", 0.6682, 0.806, 0.8269], ["O", 0.3094, 0.5082, 0.9576], ["O", 0.4926, 0.786, 0.9542], ["Si", 0.0352, 0.4222, 0.8324], ["O", 0.7213, 0.7118, 0.5286], ["O", 0.684, 0.9505, 0.9499], ["O", 0.0154, 0.7373, 0.904], ["Ti", 0.4722, 0.7959, 0.7563], ["Si", 0.0693, 0.8394, 0.799], ["O", 0.3714, 0.949, 0.5259], ["Ti", 0.6469, 0.8405, 0.6131], ["O", 0.4801, 0.9603, 0.888]]}, "definitions": "The barrier for holes is the channel's valence edge less the insulator's, and that for electrons is the insulator's conduction edge less the channel's. By our own rule, the glass's valence edge passes over one filled level for every 20 anions, which in oxides usually puts it 0.2 to 0.7 eV under the highest, and with nitrogen can put it further. Its conduction edge passes over up to as many empty levels that are spread over fewer than ten atoms.", "run_times": ["r²SCAN and HSE06 on the channel's crystal in our DFT code (8 atoms): 44 s on 16 vCPUs (Intel Xeon).", "melt, quench and vibrations of the glass with PET-MAD, 6 runs (111 atoms): 844 to 1,694 s each on 4 vCPUs (AMD EPYC, Intel Xeon).", "r²SCAN relaxation of the glass in our DFT code, 6 runs (111 atoms): 128 to 650 s each on 16 vCPUs (AMD EPYC).", "levels of the glass in our DFT code, once with HSE06 and twice with dielectric-dependent PBE0, 6 runs (111 atoms): 292 to 588 s each on 16 vCPUs (AMD EPYC, Intel Xeon).", "melt and quench of the insulator on the channel with PET-MAD, 10 runs (239 atoms): 868 to 1,263 s each on 16 vCPUs (AMD EPYC).", "r²SCAN relaxation of the stack in our DFT code, 10 runs (239 atoms): 219 to 522 s each on 16 vCPUs (AMD EPYC, Intel Xeon)."]}